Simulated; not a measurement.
{"step": "SiBrCH3* → SiCH3* + Br*", "face": "ZrSi₂(021)", "about": "Part of a network of reactions for the thermal atomic layer deposition of ZrSi2 on itself. The slab was cut from the crystal at rev-vdW-DF2's lattice (a = 3.698, b = 14.789, c = 3.674 Å), and is 8.9 Å thick, with its lowest 56% of atoms held and Si outermost. In rev-vdW-DF2 it had the lowest surface energy, by only 2.8%, of 36 endings of 9 low-index faces that aren't polar, each in its smallest cell, at chemical potentials midway between those of the film's equilibria with its two neighbouring solids. In rev-vdW-DF2's tests of this slab with Cl, CO and an adatom, a finer k-mesh than the energies' moved an energy of adsorption by up to 0.02 eV (1.3%), a wider cell (where the site was the same) by 0.03 eV (2.3%), and more held layers by 0.10 eV (7.1%), where the percentages are of those energies' mean size. By rev-vdW-DF2's static energies this ending would take up more Si even at the film's Si-poor limit, so a lone fragment here binds to a face that would probably be partly covered.", "method": "Plane-wave PAW DFT in our DFT code. rev-vdW-DF2 made the structures and vibrations, from starts that learned potentials proposed, and r²SCAN+rVV10, optB88-vdW and RPBE are single points on those structures. optB88-vdW is close kin to rev-vdW-DF2, so their agreement shows little, and RPBE has no dispersion, so it binds large fragments too weakly. A star marks what is adsorbed. Each fragment is alone in its cell on a clean face, where a film that grows is crowded and rough. Energies are electronic, with no zero-point energy unless they say so. The slab is Zr18Si36, with its lowest 30 atoms held, in a cell of 0.92 nm² by 25 Å, with a dipole correction. Its k-mesh is 2×2 shifted for structures and 3×3 for energies, which are extrapolated from a Gaussian smearing of 0.2 eV. Each energy had a search for lower electronic states. rev-vdW-DF2's also tested for a magnet, and the other methods have spin only where it found one. Wavenumbers are with the slab held still, so by the reduced mass the stretch of a bond to one of its atoms is too low, by up to about half where that atom is much the lighter. Reactants and products are each at their lowest found, and apart, from runs that aren't among those timed here. Atoms count as bonded within 1.22 times the sum of their covalent radii plus 0.1 Å, and hollows of different stacking aren't told apart.", "search": "The learned potential PET-MAD began 18 scans and 40 guesses with the bonds half made, and refined the lowest, which it also tried at 24 other places. Another learned potential climbed from 32 copies of the lowest tops. DFT tried 3 of the lowest paths, and a lower one may exist. Moves between sites and conformers are taken to be faster than the step. One calculator jumped between all these structures, which is the likely cause of any warning on its trajectory's energy.", "known_errors": ["Against 15 barriers of small molecules on Ru, Rh, Ir and NiAl, derived from measurements (three are those of functionals that match molecular beams, one of them RPBE), the mean absolute error was 0.41 eV (46% of the mean size) in rev-vdW-DF2, 0.50 (55%) in r²SCAN+rVV10, 0.35 (39%) in optB88-vdW and 0.16 (18%) in RPBE. On average rev-vdW-DF2 put the 7 from the gas 0.56 eV (77%) too low, the 5 splittings on the surface 0.29 eV (31%) too low and the 3 recombinations 0.28 eV (22%) too high. In rev-vdW-DF2, 29 differences between them of over 0.2 eV (0.87 on average) were 58% off, and 86% had the right sign. So rev-vdW-DF2 missed our pass mark (0.2 eV and 25%, with differences under 50% off and 85% right in sign). RPBE met it. Trends between faces are barely tested. No measured case had a halogen, a precursor or a large ligand, or was on Mo or a silicide.", "A random 162 steps were searched again on PET-MAD alone, about three times as hard and from another seed. In rev-vdW-DF2 its top was over 0.1 eV lower (about 14% of a typical barrier) in 24, and that much higher in 11. Only 10 of the lower ones were converged saddles that lead to the products, and those were at most 0.5 eV lower.", "As a test of the program alone, VASP made r²SCAN+rVV10 single points on the same structures for 1099 steps of smaller fragments without spin. Its barriers differed from our DFT code's by a mean 0.004 eV (0.6% of their mean size), and by at most 0.03."], "outcome": "The top is a saddle that was converged on DFT's forces, with a negative curvature along its mode. DFT relaxations from its two sides gave the structures before and after it. Those could stop at 0.05 eV/Å, so either may be a shelf and no true minimum.", "top_above_the_reactants_eV": {"rev-vdW-DF2": 0.19, "r²SCAN+rVV10": 0.28, "optB88-vdW": 0.22, "RPBE": 0.34, "range": "0.15 eV, 58% of their mean size (0.09 eV without RPBE)"}, "reaction_energy_eV": {"rev-vdW-DF2": -0.82, "r²SCAN+rVV10": -0.86, "optB88-vdW": -0.73, "RPBE": -0.75, "range": "0.13 eV, 16% of their mean size (0.13 eV without RPBE)", "signs": "agree"}, "rates": {"about": "By transition-state theory, at kT/h over the highest in free energy of the top and the two sides, with no tunnelling, diffusion or count of equivalent paths. Where two fragments meet, a constant is per site, and is to be multiplied by both coverages. The adsorbate's atoms vibrate harmonically on a rigid slab, with imaginary modes and those under 50 cm⁻¹ raised to that, which understates the entropy of what is loosely bound.", "°C": [200, 300, 400], "forward": {"rev-vdW-DF2_zero_point_change_to_the_top_eV": -0.01, "rev-vdW-DF2_prefactor_over_the_top_at_300_°C_per_s": "3.1e+12", "log10_rate_constant_per_s": {"rev-vdW-DF2": [10.6, 11.0, 11.2], "r²SCAN+rVV10": [9.6, 10.1, 10.5], "optB88-vdW": [10.3, 10.7, 11.0], "RPBE": [9.0, 9.6, 10.1], "range": [1.6, 1.4, 1.1], "range_without_RPBE": [1.0, 0.9, 0.7]}}, "backward": {"rev-vdW-DF2_zero_point_change_to_the_top_eV": 0.0, "rev-vdW-DF2_prefactor_over_the_top_at_300_°C_per_s": "2.9e+12", "log10_rate_constant_per_s": {"rev-vdW-DF2": [1.7, 3.6, 4.9], "r²SCAN+rVV10": [0.3, 2.4, 3.9], "optB88-vdW": [2.3, 4.1, 5.4], "RPBE": [0.9, 2.9, 4.3], "range": [2.0, 1.7, 1.5], "range_without_RPBE": [2.0, 1.7, 1.5]}}}, "in_rev-vdW-DF2": {"apart": {"SiBrCH3*": "Si to 2 Si and 1 Zr", "Br*": "Br to 1 Si and 1 Zr", "SiCH3*": "Si to 3 Si and 2 Zr"}, "along_the_path": {"before": {"eV_against_the_top_on_the_structures_mesh": -0.1, "parting_Si5–Br6_Å": 2.39, "bonded": "Si to 2 Si and 2 Zr; Br to 1 Zr"}, "top": {"eV_against_the_top_on_the_structures_mesh": 0.0, "parting_Si5–Br6_Å": 2.77, "bonded": "Si to 2 Si and 2 Zr; Br to 1 Si and 1 Zr"}, "after": {"eV_against_the_top_on_the_structures_mesh": -0.89, "parting_Si5–Br6_Å": 4.5, "bonded": "Si to 2 Si and 2 Zr; Br to 1 Si and 1 Zr"}}, "at_the_top": {"bonds_to_the_slab_Å": {"Si5–Si(s)": [2.3, 2.35], "Si5–Zr(s)": [2.83, 3.17], "Br6–Si(s)": [2.77], "Br6–Zr(s)": [2.97]}, "own_bonds_Å": {"C1–H2": 1.1, "C1–H3": 1.1, "C1–H4": 1.1, "C1–Si5": 1.89, "Si5–Br6": 2.77}, "bader_charge_e": -0.47, "bader_charges_e": {"C1": -0.7, "H2": 0.04, "H3": 0.04, "H4": 0.03, "Si5": 0.65, "Br6": -0.53}, "work_function_eV": {"clean": 4.95, "with_it": 4.52}, "d_band_centre_of_the_bonded_atoms_when_clean_eV": 1.29, "largest_move_of_a_slab_atom_Å": 0.13, "wavenumbers_cm-1": "78i 60 77 102 114 117 140 223 302 678 754 757 1212 1391 1392 2943 3030 3042", "structure_Å": "C1 0.00 0.00 2.82; H2 -0.70 0.77 3.19; H3 0.93 0.04 3.41; H4 -0.46 -0.99 2.93; Si5 0.36 0.30 1.00; Br6 1.40 2.80 1.58; Zr(s) -0.20 -1.20 -1.34; Zr(s) 1.91 1.96 -1.21; Si(s) -0.94 1.49 -0.47; Si(s) 2.32 -0.65 0.11; Si(s) 1.28 4.71 -0.42"}}, "run_times": ["a search for a fragment's poses with the learned potential PET-MAD (60 atoms): 479 s on 16 vCPUs (Intel Xeon).", "a search for a step's saddles with the learned potential PET-MAD (60 atoms): 691 s on 16 vCPUs (Intel Xeon).", "rev-vdW-DF2 search for a saddle and its ends in our DFT code, with the learned potential PET-MAD choosing the steps (60 atoms): 436 s on 16 vCPUs (AMD EPYC).", "rev-vdW-DF2 relaxation of a slab in our DFT code (54 atoms): 18 s on 16 vCPUs (AMD EPYC).", "rev-vdW-DF2 single point on a slab in our DFT code, with a search for lower electronic states, 3 runs (54 to 60 atoms): 11 to 209 s each on 16 vCPUs (AMD EPYC, Intel Xeon).", "r²SCAN+rVV10 single point on a slab in our DFT code, with a search for lower electronic states, 2 runs (54 to 60 atoms): 73 to 105 s each on 16 vCPUs (AMD EPYC, Intel Xeon).", "optB88-vdW single point on a slab in our DFT code, with a search for lower electronic states, 2 runs (54 to 60 atoms): 31 to 50 s each on 16 vCPUs (Intel Xeon).", "RPBE single point on a slab in our DFT code, with a search for lower electronic states, 2 runs (54 to 60 atoms): 16 to 34 s each on 16 vCPUs (AMD EPYC, Intel Xeon).", "searches for saddles and their ends with a learned potential, and not DFT (60 atoms): 21 s on one shared H100.", "rev-vdW-DF2 force constants of an adsorbate by finite differences in our DFT code (60 atoms): 301 s on 16 vCPUs (AMD EPYC)."]}